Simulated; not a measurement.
{"formula": "Cs3AsSe4", "space_group": "Pnma", "property": "surface energy and band edges", "of": {"face": "(0 0 1)", "termination": "Cs, with Se at 0.27 Å, 2 Se at 0.59 Å, As at 1.24 Å and 2 Cs at 2.98 Å beneath it as cut"}, "method": {"name": "r²SCAN+rVV10 on a slab, with HSE06 for the band edges that are marked so", "program": "dft", "known_error": "In our tests on ten faces, ionisation energies were on average 0.4 eV off in HSE06 and 0.8 in r²SCAN, and up to 1.1 and 1.7 too low (MgO), and seven faces' affinities 0.3 and 0.4 eV off on average, and up to 0.9 and 1.2; the surface energy is untested."}, "notes": ["The band edges are the crystal's own, and leave out the face's states in the gap.", "The cut isn't flat, but goes round some atoms.", "The slab is bare and stoichiometric. A learned potential (PET-OMat) chose its cut and starting positions, from which r²SCAN+rVV10 relaxed it, with its middle held. A reconstruction may have been missed.", "The remaining notes are on the crystal's structure and ground state.", "The gap in r²SCAN+rVV10 is typically 20 to 30% too narrow, by our tests."], "structure": {"cell": {"a": 9.973, "b": 11.903, "c": 10.132}, "sites": [["Cs", "4c", 0.1548, 0.25, 0.0959], ["Cs", "8d", 0.0389, 0.5391, 0.3018], ["As", "4c", 0.2277, 0.25, 0.5263], ["Se", "4c", 0.0143, 0.25, 0.4308], ["Se", "4c", 0.2088, 0.25, 0.7544], ["Se", "8d", 0.1606, 0.5878, 0.962]], "relaxed_in": "r²SCAN+rVV10", "starting_structure": "a calculated one from the Materials Project", "slab": {"atoms": 96, "thickness_A": 30.4, "surface_cell": {"a": 9.97, "b": 11.9, "gamma": 90.0}}}, "values": {"surface_energy_J_per_m2": 0.36, "ionisation_energy_eV": 5.29, "electron_affinity_eV": 3.5, "ionisation_energy_hse06_eV": 5.69, "electron_affinity_hse06_eV": 3.23, "gap_at_face_eV": 1.25, "filled_surface_states_above_valence_top_eV": 0.54, "tensile_surface_stress_averaged_over_directions_N_per_m": 0.3, "outer_atoms_move_out_from_slab_middle_A": {"Cs": 0.15}}, "ground_state": {"method": "r²SCAN+rVV10", "program": "dft", "energy_above_hull_meV_per_atom": 0, "magnetic_order": "none"}, "notes_on_the_results": {"notes": ["The cut breaks 16.8 Cs–Se (3.66 to 4.24 Å) bonds per nm², besides 4.2 Cs–Se (4.57 Å) contacts, for the two new faces together.", "Another cut of this face gives 0.27 J/m²."]}, "run_times": {"this_property": ["The learned potential PET-OMat, first guess at the structure, which DFT may not use (32 atoms): 14 s on 4 vCPUs (AMD EPYC).", "The learned potential PET-OMat, screening and relaxations of candidate slabs, 3 runs (at most 128 atoms): from 77 s (1 face) to 10 min (13 faces) on 16 vCPUs (AMD EPYC), summing to 14 min.", "r²SCAN+rVV10 relaxation in a fixed cell, 10 runs (4 k-points, cell with vacuum): from 54 s (64 atoms, 7 steps) to 4.8 min (96 atoms, 6 steps) on 16 vCPUs, summing to 23 min.", "r²SCAN+rVV10 single point, 18 runs: from 18 s (32 atoms, 18 k-points) to 4.4 min (96 atoms, 6 k-points, cell with vacuum) on 16 vCPUs, summing to 24 min.", "r²SCAN+rVV10 single point with band energies, 5 runs (6 k-points, bands at 12 k-points, cell with vacuum): from 53 s (64 atoms) to 7.7 min (96 atoms) on 16 vCPUs, summing to 25 min.", "r²SCAN+rVV10 single point with band energies (32 atoms, 8 k-points, bands at 1 k-point): 85 s on 4 vCPUs (Intel Xeon).", "HSE06 single point with band energies (32 atoms, 4 k-points, bands at 1 k-point): 27 s on 32 vCPUs (Intel Xeon).", "HSE06 single point, 5 runs (cell with vacuum): from 1.7 min (32 atoms, 4 k-points) to 10 min (64 atoms, 4 k-points) on 16 vCPUs (Intel Xeon), summing to 33 min.", "Together these used 32 vCPU-hours.", "These runs were for 5 cuts of its faces together."]}}